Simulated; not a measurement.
{"formula": "Pm2O3", "space_group": "Ia-3", "property": "electric field gradients and quadrupole couplings", "method": {"name": "r²SCAN", "program": "our DFT code", "known_error": "In our tests on 74 crystals, 83 quadrupole couplings of various elements lay typically 10% from the measured ones, and within 25% four times in five, though small ones can be far off."}, "notes": ["The gradients are for atoms at rest. Vzz is the tensor's principal value of largest size. A coupling is the size of eQVzz/h, for the isotope's tabulated quadrupole moment Q (Stone, IAEA, INDC(NDS)-0833, 2021). A site's number counts its element's sites in the structure's order.", "Any hyperfine field from the 4f moments of Pm is left out.", "The remaining notes are on the crystal's structure and ground state.", "Pm is calculated as trivalent, with its 4f electrons held in the core, so their moment and levels are left out. Its PAW file is pslibrary's, regenerated with an added f projector that was set by agreement with VASP.", "The gap in r²SCAN is usually too narrow, but the 4f levels that are left out, above all Pr's and Tb's, can really lie inside a wide gap, and make the real one narrower still."], "structure": {"cell": {"a": 11.032}, "sites": [["Pm", "8a", 0, 0, 0], ["Pm", "24d", 0.2811, 0, 0.25], ["O", "48e", 0.1001, 0.1407, 0.6288]], "relaxed_in": "r²SCAN", "starting_structure": "a calculated one from the Materials Project"}, "values": {"sites": {"Pm1": {"Vzz_1e21_V_per_m2": null}, "Pm2": {"Vzz_1e21_V_per_m2": null}, "O": {"Vzz_1e21_V_per_m2": 1.27, "asymmetry": 0.76, "Vzz_axis": "at 27° to its shortest bond (to Pm)", "isotope": "17O", "quadrupole_coupling_size_MHz": 0.788, "highest_NQR_line_MHz": 0.217}}}, "ground_state": {"method": "r²SCAN", "program": "our DFT code", "energy_above_hull_meV_per_atom": 0, "magnetic_order_without_4f_moments": "none"}, "notes_on_the_results": {"notes": ["In 10²¹ V/m², Vzz comes out as +24.2 (asymmetry 0.00) at Pm1 and −11.8 (asymmetry 0.34) at Pm2. That isn't given as a value, since the 4f electrons are frozen as a round shell, which leaves out their own gradient.", "By Löwdin's projections, O's p orbital along the axis of Vzz holds 1.65 electrons, and the two across it 1.68 each on average. These counts move charge from anions to cations, so they compare only between sites with like neighbours, and to about 0.03 electron. In our tests an imbalance of under 0.2 electron followed the gradient poorly."]}, "run_times": {"this_property": ["Our DFT code, r²SCAN single point with electric field gradients (40 atoms, 4×4×4 k-mesh): 9 s on 16 vCPUs (AMD EPYC).", "Our DFT code, r²SCAN single point (40 atoms, 4×4×4 k-mesh): 14 s on 16 vCPUs (AMD EPYC).", "Together these used 6.1 vCPU-minutes."]}}